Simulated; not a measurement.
{"formula": "La2Rh6Sb", "space_group": "C2/m", "property": "relaxed structure and formation energy", "method": {"name": "r²SCAN", "program": "dft", "known_error": "On alloys and other crystals with few anions or none in our tests, it missed measured formation enthalpies by 0.05 eV per atom and volumes by 1.5% on average. Its competing phases and elements may have used any of our builds. Put on one zero, their energies agreed within 0.13 meV per atom in nine of ten, but about one magnetic run in fifty ended in another state."}, "notes": ["A learned potential took the relaxation's first steps, and DFT finished it. No distortion of lower symmetry was looked for, except any that an order of spins or orbitals brings, so the crystal may be unstable against one.", "The values with spin–orbit coupling rest on a further run, with no atom moved. All the others leave it out.", "The hull is built from a list of measured and predicted phases of these elements, in the same method. Most of those were relaxed by a learned potential and then loosely by DFT, which in a few left the potential's cell as it was.", "In our tests the cohesive energies of 22 transition metals missed by 0.4 eV per atom on average, and a compound carries its elements' errors in proportion.", "The states at the Fermi level are averaged over about 0.1 eV.", "A label such as Rh1 counts that element's sites, in the structure's order.", "The formation energy is relative to double hcp La, fcc Rh and rhombohedral Sb.", "Our list of phases has no other structure of this formula, so none was compared."], "structure": {"cell": {"a": 9.719, "b": 5.648, "c": 6.393, "beta": 103.72}, "sites": [["La", "4i", 0.3632, 0, 0.1842], ["Rh", "4i", 0.1114, 0, 0.6626], ["Rh", "8j", 0.1431, 0.259, 0.3263], ["Sb", "2a", 0, 0, 0]], "relaxed_in": "r²SCAN", "before_relaxation": {"source": "a calculated one from the Alexandria database", "space_group": "C2/m", "cell": {"a": 9.794, "b": 5.7, "c": 6.401, "beta": 103.77}, "sites": [["La", "4i", 0.362, 0, 0.1815], ["Rh", "4i", 0.1127, 0, 0.6658], ["Rh", "8j", 0.1422, 0.2609, 0.325], ["Sb", "2a", 0, 0, 0]]}}, "values": {"formation_energy_eV_per_atom": -0.606, "energy_above_hull_meV_per_atom": 37, "cohesive_energy_eV_per_atom": 5.39, "band_gap_eV": 0.0, "states_at_fermi_level_per_eV_per_atom": 0.91, "unenhanced_sommerfeld_coefficient_mJ_per_K2_per_mol_of_atoms": 2.14, "density_g_per_cm3": 9.91, "volume_Å3_per_atom": 18.94, "magnetic_order": "none", "formation_energy_with_spin_orbit_eV_per_atom": -0.603, "band_gap_with_spin_orbit_eV": 0.0, "states_at_fermi_level_with_spin_orbit_per_eV_per_atom": 0.9, "dimensions_of_bonding": 3, "is_polar": false, "nearest_neighbours_Å": {"Rh–Rh": 2.62, "Rh–Sb": 2.63, "La–Rh": 2.91}, "neighbours": {"La": "11 Rh (6 at 2.91 to 2.98 and 5 at 3.43 to 3.64 Å), 3 Sb at 3.45 Å and 3 La (1 at 3.95 and 2 at 3.99 Å)", "Rh1": "7 Rh at 2.62 to 2.89 Å, 1 Sb at 2.63 Å and 3 La (2 at 2.98 and 1 at 3.64 Å)", "Rh2": "1 Sb at 2.65 Å, 6 Rh at 2.66 to 2.93 Å and 4 La (2 at 2.91 to 2.98 and 2 at 3.43 to 3.52 Å)", "Sb": "6 Rh (2 at 2.63 and 4 at 2.65 Å) and 6 La at 3.45 Å [distorted icosahedron]"}, "lowest_mixture_of_other_formulas": [{"formula": "LaRh3", "space_group": "P6_3/mmc", "share_of_atoms": 0.667, "formation_energy_eV_per_atom": -0.553, "structure_is_from": "the Materials Project"}, {"formula": "LaRh3Sb2", "space_group": "C2/m", "share_of_atoms": 0.333, "formation_energy_eV_per_atom": -0.821, "structure_is_from": "Alexandria"}], "energy_above_that_mixture_meV_per_atom": 37}, "notes_on_the_results": {"notes": ["No lower state came from starting with parallel or opposed spins. The first, coarse run had moments, which died in the relaxation."]}, "run_times": {"relaxation_and_ground_state": ["The learned potential PET-MAD, first guess at the structure, which DFT may not use (9 atoms): 14 s on 4 vCPUs (AMD EPYC).", "r²SCAN single point, 2 runs (9 atoms): 10 s (192 k-points, light settings) and 14 s (48 k-points, spin-polarised) on 4 vCPUs (AMD EPYC).", "r²SCAN single point, 17 runs (9 atoms): from 8 s to 24 s (both of those: 192 k-points, spin-polarised, light settings) on 16 vCPUs (AMD EPYC), summing to 3.7 min.", "r²SCAN relaxation, 2 runs (9 atoms, 245 k-points, spin-polarised, 6 steps): 23 to 37 s each on 16 vCPUs (AMD EPYC).", "r²SCAN single point with band energies (9 atoms, 288 k-points, bands at 388 k-points): 16 s on 16 vCPUs (AMD EPYC).", "r²SCAN single point with density of states (9 atoms, 100 k-points, 800-point k-mesh for the density of states): 8 s on 16 vCPUs (AMD EPYC).", "r²SCAN+SOC single point with density of states (9 atoms, 100 k-points, 800-point k-mesh for the density of states): 33 s on 16 vCPUs (AMD EPYC).", "Together these used 93 vCPU-minutes."]}}